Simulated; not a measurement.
{"formula": "Y2O2Te", "space_group": "I4/mmm", "property": "point defect", "of": {"defect": "interstitial H"}, "method": {"name": "r²SCAN supercell at one k-point, searched from several starting structures in PBEsol, corrected for its size, and set against HSE06's band edges", "program": "VASP 6.6.1, with our DFT code for the band edges and the permittivity, and pydefect 0.10.1 for the correction", "known_error": "Hydrogen's levels were 0.07 eV from measured ones on average in eight semiconductors; formation energies were 0.5 eV off for Schottky and Frenkel pairs, nearly all in halides, and a like calculation of neutral oxygen vacancies was 0.8 eV off."}, "notes": ["Charges from +1 to −1 were calculated, in a supercell of 60 atoms whose images lie 11.1 Å apart. There, at one mean-value k-point, away from Γ, VASP relaxed eleven defect structures with PBEsol, and then, with r²SCAN, the best at each charge that the defect held. A relaxation stops, often at its first step in the second functional, once it is predicted to gain under 4 meV more in the first or 8 meV in the second, and that gain is counted. One that runs out of steps may have up to 50 meV left. The size correction (after Kumagai and Oba) uses a static permittivity of 14 to 28 by axis.", "H₂ is taken as no richer than at 1000 K and 1 bar, and all else is at 0 K. Steam and hydrogen's other gaseous compounds are counted only as solids at 0 K, so in a crystal that hydrogen reduces easily the true formation energy is higher.", "Only its likeliest places were calculated, so a lower one may have been missed. Only the nearest neighbours are listed, so longer bonds may be left out.", "The remaining notes are on the crystal's structure and ground state.", "The gap in r²SCAN is typically 20 to 30% too narrow, by our tests."], "values": {"host_band_gap_eV": 1.65, "stable_charges": [1, -1], "transition_levels": [{"charges": "+1/-1", "above_valence_band_eV": 0.5, "below_conduction_band_eV": 1.16}], "formation_energy_with_fermi_level_at_valence_band_top_eV": {"+1": 1.23, "-1": 2.22}, "formation_energy_with_fermi_level_in_mid_gap_eV": 1.39, "growth_for_these_energies": {"favours_the_defect": "most", "chemical_potentials_from_elements_at_0_K_eV": {"H": -0.71}, "in_equilibrium_with": ["H₂ gas at 1000 K and 1 bar"]}}, "structure": {"cell": {"a": 3.924, "c": 12.464}, "sites": [["Y", "4e", 0, 0, 0.3367], ["O", "4d", 0, 0.5, 0.25], ["Te", "2a", 0, 0, 0]], "relaxed_in": "r²SCAN", "starting_structure": "a calculated one from the Materials Project"}, "ground_state": {"method": "r²SCAN", "program": "our DFT code", "energy_above_hull_meV_per_atom": 0, "magnetic_order": "none"}, "notes_on_the_results": {"notes": ["Aligned by the mean electrostatic potential, HSE06's valence-band top lies 0.23 eV below r²SCAN's, and its conduction-band bottom 0.01 eV below r²SCAN's, whose gap is 1.43 eV with the supercell's settings. These values leave out spin–orbit coupling, which narrows the ground state's gap by 0.02 eV. Unless it is said below, a deep level stays put while those edges move, so its depth changes by that edge's shift.", "The level (+1/−1) takes more than one electron at once (negative U), and there the charge 0 lies 0.48 eV higher by a hydrogen-like estimate.", "At a charge of +1, it has 1 Te at 1.78 Å. At a charge of −1, it has 2 Y at 2.00 Å."]}, "run_times": {"this_property": ["Our DFT code, r²SCAN single point (5 atoms, 100 k-points): 4 s on 4 vCPUs (AMD EPYC).", "Our DFT code, HSE06 single point with band energies (5 atoms, 147 k-points, bands at 4 k-points): 6.1 min on 16 vCPUs (AMD EPYC).", "Our DFT code, r²SCAN single point with band energies (5 atoms, 243 k-points, bands at 4 k-points): 5 s on 4 vCPUs (AMD EPYC).", "Our DFT code, r²SCAN DFPT Γ-point phonons, permittivity and Born charges with their ground state (5 atoms, 147 k-points, further k-points of its own for the field's response): 34 s on 4 vCPUs (AMD EPYC).", "pydefect, finite-size charge corrections, 11 runs: 2 to 7 s each on 4 vCPUs (AMD EPYC), summing to 42 s.", "Its runs, timed or not, include those on the perfect crystal, and any on an element, but not those behind its hull of competing phases."]}}